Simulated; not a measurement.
{"formula": "Ba2FeSbS5", "space_group": "Pnma", "property": "band gap and magnetic moments under pressure", "method": {"name": "r²SCAN+rVV10, from cells of slightly less and more volume with the shape and atoms relaxed, at 0 K", "program": "dft", "known_error": "In our tests of r²SCAN on nine mostly stiff crystals without moments, the gap's dE/d ln V was on average 1.0 eV from the measured one and its dE/dP 7 meV per GPa, though a soft crystal's error per GPa can be many times that, and those tests say nothing of a magnet's slopes."}, "notes": ["The slopes leave out spin–orbit coupling, which can change them.", "The remaining notes are on the crystal's structure and ground state.", "Without a U, the gap in r²SCAN+rVV10 of a compound with moments on an open d shell can be several times too narrow.", "r²SCAN+rVV10 can choose the wrong magnetic order, or give one to a crystal that really has none."], "values": {"gap_slope_with_pressure_meV_per_GPa": -38.6, "gap_slope_with_log_volume_eV": 1.29, "least_direct_gap_slope_with_log_volume_eV": 1.25, "log_moment_slope_with_log_volume": 0.13, "hydrostatic_bulk_modulus_GPa": 33.4}, "structure": {"cell": {"a": 12.097, "b": 8.847, "c": 8.906}, "sites": [["Ba", "8d", 0.1768, 0.0075, 0.12], ["Fe", "4c", 0.4051, 0.25, 0.3282], ["Sb", "4c", 0.4781, 0.25, 0.9792], ["S", "4c", 0.0063, 0.25, 0.9665], ["S", "4c", 0.2256, 0.25, 0.3841], ["S", "4c", 0.2893, 0.25, 0.8815], ["S", "8d", 0.0543, 0.5489, 0.678]], "relaxed_in": "r²SCAN+rVV10", "starting_structure": "a measured one from the Crystallography Open Database"}, "ground_state": {"method": "r²SCAN+rVV10", "program": "dft", "energy_above_hull_meV_per_atom": 0, "band_gap_eV": 1.33, "band_gap_with_spin_orbit_eV": 1.33, "magnetic_order": "antiferromagnetic"}, "notes_on_the_results": {"notes": ["With 2% less and more volume (steps of 0.02 in ln V), and the shape and atoms relaxed, in the same magnetic order, the pressure changes by +0.70 and −0.64 GPa, which is a bulk modulus of 33.4 GPa. Each 1% of volume changes a by 0.32%, b by 0.23% and c by 0.45%.", "The r²SCAN+rVV10 gap changes by −26 meV when squeezed and by +26 meV when stretched, so dE/d ln V is 1.29 eV and dE/dP is −38.6 meV per GPa.", "The least direct gap changes by −25 meV when squeezed and by +25 meV when stretched, so its dE/d ln V is 1.25 eV and its dE/dP is −37.4 meV per GPa.", "The integral of the spin density's size, which is 0.55 μB per atom, changes by −0.26% when squeezed and by +0.24% when stretched, so d ln m/d ln V is 0.13."]}, "run_times": {"this_property": ["r²SCAN+rVV10 relaxation in a fixed cell, 9 runs (72 atoms, 24 k-points, spin-polarised): from 1.7 min (1 step) to 4.7 min (4 steps) on 16 vCPUs (AMD EPYC), summing to 33 min.", "r²SCAN+rVV10 single point with band energies, 3 runs (72 atoms, 24 k-points, bands at 26 k-points, spin-polarised): 2.6 to 3.6 min each on 16 vCPUs (AMD EPYC), summing to 8.9 min.", "Together these used 11 vCPU-hours."]}}